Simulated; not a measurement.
{"formula": "YNiIn", "space_group": "P-62m", "property": "Bader charges", "method": {"name": "r²SCAN, with Bader's analysis of the density", "program": "our DFT code", "known_error": "In our tests on over 100 crystals, our DFT code's and VASP's mean charges of an element differed by 0.01 e in the median, and by about 0.3 e at most, in perchlorates, where our DFT code's match a calculation with all the electrons."}, "notes": ["Sites are numbered by element in the order of the structure's list, and are given only where an element's atoms differ by 0.05 e or more.", "A Bader charge is not an oxidation state: in a salt it's usually smaller, and in an alloy it also counts how the atoms share the space.", "Our own script averages the atoms' charges, and gives any maximum of the density on a bond between two like atoms of a non-metal or metalloid to those atoms.", "Electrons between the atoms, as in an electride, count as an atom's unless the density has a maximum there."], "caution": "The crystal's structure or ground state is in some doubt; see the notes after the results.", "values": {"mean_charges_e": {"Y": 1.59, "Ni": -1.15, "In": -0.44}, "charges_of_unlike_sites_e": {"Ni1": -0.86, "Ni2": -1.3}, "mean_basin_volumes_Å3": {"Y": 15.9, "Ni": 20.3, "In": 23.8}}, "structure": {"cell": {"a": 7.43, "c": 3.767}, "sites": [["Y", "3f", 0.4112, 0, 0], ["Ni", "1a", 0, 0, 0], ["Ni", "2d", "1/3", "2/3", 0.5], ["In", "3g", 0.7468, 0, 0.5]], "relaxed_in": "r²SCAN", "starting_structure": "a calculated one from the Materials Project"}, "ground_state": {"method": "r²SCAN", "program": "our DFT code", "energy_above_hull_meV_per_atom": 3, "magnetic_order": "none"}, "notes_on_the_results": {"notes": ["The remaining notes are on the crystal's structure and ground state.", "Learned potentials relaxed some other structures of this formula and put them higher, and DFT didn't calculate them, so one may still be lower."]}, "run_times": {"this_property": ["Our DFT code, r²SCAN single point with Bader charges (9 atoms, 637 k-points): 16 s on 4 vCPUs (AMD EPYC)."]}}